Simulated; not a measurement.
{"formula": "Zr3VFe4", "space_group": "P4/mmm", "property": "magnetic ground state among collinear orders", "method": {"name": "r²SCAN", "program": "dft", "known_error": "On metals of V to Ni other than oxides and halides in our tests, it told rightly whether a magnet has a net moment or is an antiferromagnet in 82 of 96, made strong magnets' net moments 14% too large on average, and gave moments to 13 of 22 that have no magnetic order. Its competing phases and elements may have used any of our builds. Put on one zero, their energies agreed within 0.13 meV per atom in nine of ten, but about one magnetic run in fifty ended in another state."}, "notes": ["The moments are spins alone, and a site's is that within a sphere whose radius is about 0.4 of its atom's shortest bond.", "A label such as Zr1 counts that element's sites, in the structure's order.", "Moments that are too large can reverse the polarisation's sign, as they do in iron.", "r²SCAN puts the magnetic metals Cr, Fe and Co too low in energy beside many of their compounds, so one that has been made can seem unstable, most of all where that element is among its competing phases.", "In our tests r²SCAN made most magnetic metals' net moments too large, a few by over half. A weak moment can be several times too large, and even a large one may not be real."], "caution": "Some of these results are doubtful; see the notes after them.", "values": {"magnetic_order": "ferrimagnetic", "kind_of_order_is_decided_in_this_method": false, "net_moment_μB_per_formula_unit": 3.08, "magnetisation_T": 0.28, "site_moments_μB": {"Zr1": -0.52, "Zr2": -0.53, "V": -1.81, "Fe1": 1.74, "Fe2": 2.51}, "spin_polarisation_at_fermi_level_percent": -7, "list_of_orders": [{"order": "the ground state's order (spins opposed in all of the Fe2–V pairs at 2.61 Å, none of the Fe1–Fe1 pairs at 3.15 Å, none at 3.29 Å and none of the Fe1–Fe2 pairs at 3.34 Å)", "energy_meV_per_magnetic_atom": 0}, {"order": "spins opposed in all of the Fe2–V pairs at 2.61 Å, none of the Fe1–Fe1 pairs at 3.15 Å, all at 3.29 Å and none of the Fe1–Fe2 pairs at 3.34 Å", "energy_meV_per_magnetic_atom": 4.5}, {"order": "spins opposed in all of the Fe2–V pairs at 2.61 Å, none of the Fe1–Fe1 pairs at 3.15 Å, all at 3.29 Å and half of the Fe1–Fe2 pairs at 3.34 Å", "energy_meV_per_magnetic_atom": 18.8}]}, "structure": {"cell": {"a": 3.151, "c": 12.71}, "sites": [["Zr", "1a", 0, 0, 0], ["Zr", "2g", 0, 0, 0.2542], ["V", "1b", 0, 0, 0.5], ["Fe", "2h", 0.5, 0.5, 0.1293], ["Fe", "2h", 0.5, 0.5, 0.3923]], "relaxed_in": "r²SCAN", "starting_structure": "a guess, made by putting other elements into a known structure and scaling its cell"}, "ground_state": {"method": "r²SCAN", "program": "dft", "energy_above_hull_meV_per_atom": 142}, "notes_on_the_results": {"notes": ["By their coarse meshes of k-points, the list's energies can be several meV off.", "The polarisation is averaged over about 0.1 eV, and is negative since it favours the minority spin.", "The magnetic order is undecided, since the lowest states are too close to rank with confidence. One of them has opposed spins and no net moment, and the values are for another. Spins are opposed in all of the Fe2–V pairs at 2.61 Å and in none of the Fe2–Fe2 pairs at 2.74 Å.", "This is the lowest state found from 36 collinear starts. The list's distances and energies, per V or Fe atom, are from rougher runs with fewer k-points, on the structure relaxed from parallel spins. Some spins of a parallel start turned over by themselves, so there is no relaxed parallel state to compare with. The list leaves out further states, from +40 up."]}}